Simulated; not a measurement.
{"formula": "CaC2", "space_group": "C2/m", "property": "band gap", "method": {"name": "HSE06, without phonons or spin–orbit coupling, but for the values that name the coupling", "program": "dft", "known_error": "In our tests on 150 semiconductors to which it gave 1 to 4 eV, HSE06 missed the measured gap by 0.3 eV on average, and was up to about 1 eV too narrow in ionic ones."}, "notes": ["Coordinates of k are in the reciprocal axes of the conventional cell."], "values": {"band_gap_eV": 3.59, "gap_type": "indirect", "valence_top_at": "Γ", "conduction_bottom_at": "zone-boundary point k = (0.5, 0.5, −0.5)", "least_direct_gap_eV": 4.14, "least_direct_gap_at": "zone-boundary point k = (0.5, 0.5, −0.5)", "band_gap_with_spin_orbit_eV": 3.59}, "structure": {"cell": {"a": 7.172, "b": 3.824, "c": 7.393, "beta": 107.03}, "sites": [["Ca", "4i", 0.2033, 0, 0.2465], ["C", "4i", 0.0792, 0, 0.5641], ["C", "4i", 0.4516, 0, 0.058]], "relaxed_in": "r²SCAN", "starting_structure": "a calculated one from the Materials Project"}, "ground_state": {"method": "r²SCAN", "program": "dft", "energy_above_hull_meV_per_atom": 90, "band_gap_eV": 2.61, "magnetic_order": "none"}, "notes_on_the_results": {"notes": ["Spin–orbit coupling doesn't change the gap in r²SCAN on this structure, and so is taken not to change HSE06's."]}, "run_times": {"this_property": ["HSE06 single point with band energies (6 atoms, 100 k-points, bands at 5 k-points): 6 s on 16 vCPUs (AMD EPYC).", "r²SCAN+SOC single point with band energies (6 atoms, 100 k-points, with a search for the band edges over many further k-points): 7 s on 16 vCPUs (AMD EPYC).", "Together these used 3.5 vCPU-minutes.", "Of these, the runs added for a study of the band edges with spin–orbit coupling (methods run: r²SCAN+SOC) used 1.9 vCPU-minutes.", "A calculation may also rest on runs that weren't added for it."]}}